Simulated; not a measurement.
{"formula": "C10H8MnN14", "space_group": "P-1", "property": "magnetic ordering temperature, exchange couplings and magnons", "method": {"name": "r²SCAN linear response, with a classical Monte Carlo", "program": "The DFT code and UppASD 6.0.2"}, "notes": ["The spins are turned slightly, with all the electrons free to relax, and the energy is mapped on E = −Σ J e·e over pairs of unit vectors, so a positive J favours parallel spins.", "The Curie–Weiss temperature is much rougher than an ordering temperature, and can have the wrong sign where couplings compete.", "A coupling's neighbours are the number of such pairs that an atom of its first site has, on average.", "With the same couplings, quantum spins S would have mean-field and Curie–Weiss temperatures (S + 1)/S times as large as these classical ones.", "An element's sites are numbered as they come in the structure.", "The remaining notes are on the crystal's structure and ground state.", "r²SCAN makes azides too stable beside N₂. So an azide can seem stable though the real one would release energy by giving off N₂.", "Without a U, the gap in r²SCAN+rVV10 of a compound with moments on an open d shell can be several times too narrow.", "r²SCAN+rVV10 can choose the wrong magnetic order, or give one to a crystal that really has none."], "caution": "Some of these results are doubtful; see the notes after them.", "structure": {"cell": {"a": 8.172, "b": 8.155, "c": 11.838, "alpha": 83.24, "beta": 69.85, "gamma": 79.85}, "sites": [["Mn", "2i", 0.0374, 0.2966, 0.4802], ["C", "2i", 0.217, 0.7923, 0.2589], ["C", "2i", 0.2894, 0.3306, 0.2154], ["C", "2i", 0.3577, 0.7609, 0.3993], ["C", "2i", 0.3579, 0.8527, 0.1709], ["C", "2i", 0.3993, 0.6699, 0.8611], ["C", "2i", 0.3985, 0.6965, 0.7424], ["C", "2i", 0.4408, 0.3433, 0.118], ["C", "2i", 0.4426, 0.2922, 0.3487], ["C", "2i", 0.4953, 0.1326, 0.7988], ["C", "2i", 0.495, 0.1795, 0.6815], ["N", "2i", 0.0367, 0.315, 0.0478], ["N", "2i", 0.0428, 0.843, 0.6347], ["N", "2i", 0.0921, 0.0348, 0.8639], ["N", "2i", 0.0951, 0.4718, 0.5834], ["N", "2i", 0.105, 0.9669, 0.6022], ["N", "2i", 0.1133, 0.4424, 0.6803], ["N", "2i", 0.1043, 0.673, 0.9488], ["N", "2i", 0.1313, 0.4137, 0.7736], ["N", "2i", 0.1678, 0.0907, 0.57], ["N", "2i", 0.2144, 0.7478, 0.3722], ["N", "2i", 0.2223, 0.0566, 0.8687], ["N", "2i", 0.2493, 0.6584, 0.9629], ["N", "2i", 0.2884, 0.3058, 0.3295], ["N", "2i", 0.3558, 0.0701, 0.8905], ["H", "2i", 0.1003, 0.7807, 0.2386], ["H", "2i", 0.1637, 0.3387, 0.2019], ["H", "2i", 0.2773, 0.7086, 0.7217], ["H", "2i", 0.3539, 0.89, 0.081], ["H", "2i", 0.3508, 0.7219, 0.4914], ["H", "2i", 0.3841, 0.1685, 0.6539], ["H", "2i", 0.4351, 0.3621, 0.0273], ["H", "2i", 0.4359, 0.2704, 0.4422]], "relaxed_in": "r²SCAN+rVV10", "starting_structure": "a measured one from the Crystallography Open Database"}, "values": {"neel_temperature_K": null, "mean_field_temperature_K": 130, "curie_weiss_temperature_K": -108, "model_keeps_the_order": true, "magnon_bandwidth_meV": 8.1, "fastest_magnon_speed_km_per_s": 4.6, "mean_spins_with_what_they_induce_μB": {"Mn": 4.97}, "chief_couplings": [{"pair": "Mn–Mn", "distance_Å": 3.32, "neighbours": 1, "spins": "parallel", "J_meV": 2.8}, {"pair": "Mn–Mn", "distance_Å": 4.93, "neighbours": 1, "spins": "opposed", "J_meV": -30.5}, {"pair": "Mn–Mn", "distance_Å": 8.15, "neighbours": 2, "spins": "opposed", "J_meV": -0.13}, {"pair": "Mn–Mn", "distance_Å": 8.35, "neighbours": 1, "spins": "opposed", "J_meV": -0.01}]}, "ground_state": {"method": "r²SCAN+rVV10", "program": "dft", "energy_above_hull_meV_per_atom": 376, "magnetic_order": "antiferromagnetic"}, "notes_on_the_results": {"notes": ["In this calculation it is an insulator. The moment on N8 (0.11 μB) counts as induced, and not as a spin. Induced moments are by Hirshfeld's partitioning. Its k-mesh is coarser than usual, since the response on the usual one is too large for what a run is given here, so the couplings are less well converged.", "All of one atom's couplings add up to: Mn +33.5 meV. In such a sum each counts as positive where it favours this order. The model fades them out between 7 and 14 Å, and each sum is of the faded ones, though the chief couplings are given whole. In the model, parallel spins lie 31 meV per spin above this order, with the structure held.", "In the model this order is stable against every small turn, so no spiral, canting or other order lies lower.", "In a classical Monte Carlo (UppASD) it orders at 3.3 K, against 130 K in mean field. Its couplings of over a twentieth of the strongest join the spins only into chains. The Monte Carlo's figure then rests on what little holds the order together, and on the shape of the sample that was simulated, so it isn't given as a value. Whether and where the real crystal orders would also depend on quantum fluctuations and on the anisotropy, which is left out.", "The magnons are from linear spin-wave theory without anisotropy. The long waves' speed in the slowest direction couldn't be settled.", "The response is on a k-mesh of 6 points, with a smearing of 0.05 eV.", "For Cr, Mn, Fe and Ni, r²SCAN's couplings are usually too strong (judging by Alaei et al., arXiv:2504.15764). Classical spins order too low, which partly hides that in the temperature."]}, "run_times": {"this_property": ["r²SCAN single point (132 atoms, 12 k-points, spin-polarised, light settings): 24 s on 16 vCPUs (AMD EPYC).", "r²SCAN single point with exchange couplings (132 atoms, 6 k-points, spin-polarised): 3.7 min on 16 vCPUs (Intel Xeon).", "UppASD, classical Heisenberg Monte Carlo temperature scan with the model's ground state and spin waves (4 spins and 18 couplings per cell, supercells of some thousands of spins): 2.0 min on 2 vCPUs (AMD EPYC).", "Together these used 70 vCPU-minutes."]}}